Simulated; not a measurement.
{"formula": "Cd5TeS4", "space_group": "I-4m2", "property": "point defect", "of": {"defect": "Cd vacancy", "site": ["Cd", "4e", 0, 0, 0.1896]}, "method": {"name": "r²SCAN+rVV10 supercell at one k-point, searched from several starting structures in PBEsol, corrected for its size, and set against HSE06's band edges", "program": "VASP 6.6.1, with our DFT code for the band edges and the permittivity, and pydefect 0.10.1 for the correction", "known_error": "This sort of defect wasn't checked systematically, but donors' levels deeper than 0.1 eV were 0.4 eV from measured ones on average, and anion vacancies' 0.6 eV, and localised holes were up to 0.8 eV too deep; formation energies were 0.5 eV off for Schottky and Frenkel pairs, nearly all in halides, and a like calculation of neutral oxygen vacancies was 0.8 eV off."}, "notes": ["Charges from +4 to −2 were calculated, in a supercell of 50 atoms whose images lie 9.5 Å apart. There, at one mean-value k-point, away from Γ, VASP relaxed 31 defect structures with PBEsol, and then, with r²SCAN+rVV10, the best at each charge that the defect held. A relaxation stops, often at its first step in the second functional, once it is predicted to gain under 4 meV more in the first or 8 meV in the second, and that gain is counted. One that runs out of steps may have up to 50 meV left. The size correction (after Kumagai and Oba) uses a static permittivity of 9.4 to 9.6 by axis. Of three sites it is on the one that is lowest at a charge of −2, by 0.42 and 0.47 eV in PBEsol. Its other charges were started only there, and on another site its levels may differ.", "At a charge of 0 or above, the vacancy's holes can bond the anions around it in many ways. So further starting structures brought those anions together, or moved one towards the empty site. The most promising new structures, if any, were also relaxed in r²SCAN+rVV10, and count where it finds them clearly lower. A still lower one isn't ruled out.", "Only the nearest neighbours are listed, so longer bonds may be left out.", "The remaining notes are on the crystal's structure and ground state.", "Without spin–orbit coupling, a narrow gap in r²SCAN+rVV10 of a compound of Sb, Te, Hg or Tl can be too wide as well as too narrow.", "With spin–orbit coupling a gap in r²SCAN+rVV10 is usually too narrow, so it needn't be nearer the real one than the gap without."], "caution": "Some of these results are doubtful; see the notes after them.", "structure": {"cell": {"a": 4.256, "c": 29.538}, "sites": [["Cd", "2a", 0, 0, 0], ["Cd", "4e", 0, 0, 0.1896], ["Cd", "4e", 0, 0, 0.4056], ["Te", "2c", 0, 0.5, 0.25], ["S", "4f", 0, 0.5, 0.0472], ["S", "4f", 0, 0.5, 0.6418]], "relaxed_in": "r²SCAN+rVV10", "starting_structure": "a calculated one from the Materials Project"}, "values": {"host_band_gap_eV": 1.38, "stable_charges": [0, -1, -2], "further_charges_may_be_stable": true, "transition_levels": [{"charges": "0/-1", "above_valence_band_eV": null, "below_conduction_band_eV": null}, {"charges": "-1/-2", "above_valence_band_eV": 1.21, "below_conduction_band_eV": 0.17}], "formation_energy_with_fermi_level_at_valence_band_top_eV": {"+3": 1.89, "+2": 1.5, "0": null, "-1": 1.83, "-2": 3.05}, "formation_energy_with_fermi_level_in_mid_gap_eV": 1.14, "growth_for_these_energies": {"favours_the_defect": "most", "chemical_potentials_from_elements_at_0_K_eV": {"Cd": -1.03}, "in_equilibrium_with": ["the phases into which the crystal would decompose, in its place", "elemental Te", "solid CdTe from the Materials Project"]}, "opposite_growth": {"chemical_potentials_from_elements_at_0_K_eV": {"Cd": 0.0}, "in_equilibrium_with": ["the phases into which the crystal would decompose, in its place", "elemental Cd"], "adds_to_formation_energy_eV": 1.03}, "unpaired_electrons": {"0": 0, "-1": 1, "-2": 0}, "capture_of_a_carrier": {"charge_before": -1, "captures": "electron", "zero_phonon_line_eV": 0.17, "relaxation_energy_eV": 0.31, "mean_phonon_energy_meV": 20, "huang_rhys_factor": 15.4, "classical_barrier_to_nonradiative_capture_eV": 0.02, "emission_peak_if_radiative_eV": null, "emission_width_at_300_K_eV": null}}, "ground_state": {"method": "r²SCAN+rVV10", "program": "our DFT code", "energy_above_hull_meV_per_atom": 23, "magnetic_order": "none"}, "notes_on_the_results": {"notes": ["Aligned by the mean electrostatic potential, HSE06's valence-band top lies 0.24 eV below r²SCAN+rVV10's, and its conduction-band bottom 0.24 eV above r²SCAN+rVV10's, whose gap is 0.89 eV with the supercell's settings. These values leave out spin–orbit coupling, which narrows the ground state's gap by 0.15 eV. Unless it is said below, a deep level stays put while those edges move, so its depth changes by that edge's shift.", "The level (0/−1) isn't settled, since if the localised hole comes out too deep, it comes out too near the valence band. The crossing (0/−2) doesn't depend on that, and lies 0.85 eV above the valence-band top. At the level (−1/−2) the hole is localised on a pair of Te that were 3.55 Å apart, though it is at the point of spreading. Its energy is taken from the orbital that it empties, in the distorted cell with that orbital filled, since r²SCAN would spread it out, and moves with the valence-band top from r²SCAN to HSE06. It isn't clear whether one of its orbitals shifts with a band edge from r²SCAN to HSE06, which leaves its donor level unsettled.", "At a charge of −2, its 2 nearest S (at first 2.55 Å away) move about 0.05 Å inwards, and its 2 nearest Te (at first 2.78 Å away) move about 0.4 Å inwards. At a charge of 0, its 2 nearest S (at first 2.55 Å away) move about 0.15 Å inwards, and its 2 nearest Te (at first 2.78 Å away) move about 0.6 Å inwards, and two Te have formed a bond of 2.84 Å. At a charge of −1 the defect has the localised hole. It is shared by two Te, which close from 3.55 to 3.36 Å and hold 31% of its orbital each.", "At a charge of +2 it or the atoms near it can rearrange, but the best such structure that was found misses being stable by 0.15 eV where it comes nearest: one Te atom nearby moves 3.2 Å, into the empty site, and then has 2 S at 2.65 Å and 1 Te at 2.86 Å.", "These energies put the crystal 23 meV per atom above its competing phases of other formulas, which is within the functional's error, so it is taken as level with them, which narrows the chemical potentials' range or fixes them.", "At a charge of −1 the defect can capture an electron from the conduction-band bottom, which frees 0.17 eV. The atoms then move, by 4.5 amu^½ Å in mass-weighted distance, and give 0.31 eV to phonons, which is more than that, so it gives off no light. Of that relaxation, 0.08 eV is the correction for the cell's size, mostly for the ions' polarisation beyond it. The motion and its forces are only those within the cell. By the forces that set off that motion, the phonons' mean energy is 20 meV, and so the Huang–Rhys factor is 15. The two states' parabolas cross 0.02 eV up, which is the classical barrier to capture without light. Any error in HSE06's gap passes into these energies. Stiff modes rule the phonons' mean energy, so the Huang–Rhys factor is a lower bound. In our tests in GaN, this method's emission peaks were 0.15 to 0.9 eV too low.", "These numbers aren't settled, and are only for information. With the Fermi level at the valence-band top, the formation energy came out at 1.79 eV at a charge of +1 and 1.35 eV at 0. Counted from the valence-band top, the runs put the level (0/−1) at 0.48 eV.", "With the Fermi level at the valence-band top, the formation energy is 2.53 eV at a charge of +4. By these runs that charge is never stable, and in a larger cell the defect may not keep it.", "The remaining notes are on the crystal's structure and ground state.", "Learned potentials relaxed some other structures of this formula and put them higher, and DFT didn't calculate them, so one may still be lower."]}, "run_times": {"this_property": ["Our DFT code, r²SCAN single point, 2 runs (10 atoms): 16 s (49 k-points) and 19 s (144 k-points) on 4 vCPUs.", "Our DFT code, r²SCAN single point with band energies, 2 runs (10 atoms, 100 k-points): 25 s (bands at 16 k-points) and 37 s (bands at 75 k-points) on 4 vCPUs (AMD EPYC).", "Our DFT code, HSE06 single point with band energies (10 atoms, 81 k-points, bands at 1 k-point): 1.8 min on 16 vCPUs (Intel Xeon).", "Our DFT code, r²SCAN single point with band energies (10 atoms, 81 k-points, bands at 4 k-points): 7 s on 4 vCPUs (AMD EPYC 9R45).", "Our DFT code, r²SCAN DFPT Γ-point phonons, permittivity and Born charges with their ground state (10 atoms, 100 k-points, 675-point k-mesh for the density and further k-points of its own for the field's response): 9 s on one H100 GPU.", "pydefect, finite-size charge corrections, 37 runs: 2 to 5 s each on 4 vCPUs, summing to 1.7 min.", "Its runs, timed or not, include those on the perfect crystal, and any on an element, but not those behind its hull of competing phases."]}}